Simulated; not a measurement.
{"formula": "RbF", "space_group": "Fm-3m", "property": "sound speeds, the Debye temperature, and rough estimates of the thermal conductivity", "method": {"name": "Christoffel's equation for sound, starting from the crystal as relaxed in rVV10", "program": "VASP 6.6.1", "run_in": "rVV10", "by_quantity": ["Debye temperature, longitudinal speed of sound, transverse speed of sound: rVV10, from the elastic constants"], "in_general": "The elastic constants, from strained cells in the ground state's own method, give the speeds and the Debye temperature. Cahill's model gives the conductivity of a glass, and Slack's formula a rough one for the crystal, with no scattering calculated and the anharmonicity guessed from Poisson's ratio. In our test on 51 measured crystals, with r²SCAN's elastic constants, Slack's was typically off by a factor of 2.6, either way. The ground state's own program gives the stresses. Our own scripts fit the elastic constants to them, and apply the published formulas."}, "structure": {"cell": {"a": 5.632}, "sites": [["Rb", "4a", 0, 0, 0], ["F", "4b", 0.5, 0.5, 0.5]], "relaxed_in": "rVV10", "starting_structure": "a measured one from the Crystallography Open Database"}, "values": {"longitudinal_sound_speed_of_a_polycrystal_in_km/s": 3.67, "shear_sound_speed_of_a_polycrystal_in_km/s": 1.98, "Debye_mean_of_the_sound_speeds_in_km/s": 2.15, "highest_sound_speed_in_any_direction_in_km/s": 4.25, "lowest_sound_speed_in_any_direction_in_km/s": 1.58, "acoustic_impedance_of_a_polycrystal_in_MRayl": 14.3, "Debye_temperature_from_the_elastic_constants_in_K": 227, "least_lattice_thermal_conductivity_at_300_K_by_Cahill's_model_in_W/(m_K)": 0.51, "lattice_thermal_conductivity_at_300_K_by_Slack's_formula_in_W/(m_K)": 3.7}, "notes_on_the_results": {"notes": ["Sound, from the elastic constants by VASP's rVV10: in a polycrystal 3.67 km/s lengthwise and 1.98 in shear, from a bulk modulus of 32.0 GPa, a shear modulus of 15.3 GPa and a density of 3.88 g/cm³. Its acoustic impedance is 14.3 MRayl.", "The three waves' speeds in km/s are 4.25, 1.58 and 1.58 along a. Over all directions they range from 1.58 to 4.25.", "Debye temperature: 227 K, from a mean speed of 2.15 km/s, which is over the single crystal's directions and weights the slowest waves most.", "Cahill's model gives 0.51 W/(m K) at 300 K for the conductivity that its lattice would have as a glass, which is roughly the least that it could have.", "Slack's formula gives 3.7 W/(m K) at 300 K, for 2 atoms in the primitive cell and a Grüneisen parameter of 1.74, which is only guessed from Poisson's ratio, 0.29. No scattering of phonons was calculated."]}, "run_times": {"this_calculation": ["The learned potential PET-OMat, finite-difference Hessian to precondition DFT's relaxation, 2 runs (2 atoms): 1 s each on 4 vCPUs (AMD EPYC).", "VASP, rVV10 relaxation in a fixed cell for the elastic constants, 2 runs (2 atoms, 432 k-points, 1 step): 14 to 20 s each on 16 vCPUs.", "Together these used 9.2 vCPU-minutes."]}}